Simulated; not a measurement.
{"formula": "AuIrS2", "space_group": "P2/c", "property": "effective masses", "method": {"name": "r²SCAN without spin–orbit coupling or phonons, as the bare bands' conductivity masses, averaged over each edge's carriers at 300 K", "program": "The DFT code and BoltzTraP2 26.3.1"}, "notes": ["A carrier's mass is the harmonic mean over directions.", "The distance to the next band is the least at one k-point, among the states within 0.1 eV of the edge.", "Coordinates of k are in the reciprocal axes of the conventional cell."], "caution": "Some of these results are doubtful; see the notes after them.", "values": {"electron_mass_mₑ": 0.32, "electron_masses_by_direction_mₑ": {"at 8° from [10−1]": 0.2, "at 3° from [101]": 0.37, "along b": 0.56}, "electron_density_of_states_mass_mₑ": 0.45, "effective_density_of_conduction_states_at_300_K_per_cm3": 7.6e+18, "conduction_bottom_at": "zone-boundary point k = (0, 0.5, 0)", "distance_to_the_next_conduction_band_eV": 0.23, "hole_mass_mₑ": 0.34, "hole_masses_by_direction_mₑ": {"at 21° from c": 0.15, "at 16° from [101]": 0.93, "along b": 1.1}, "hole_density_of_states_mass_mₑ": 0.5, "effective_density_of_valence_states_at_300_K_per_cm3": 8.8e+18, "valence_top_at": "zone-boundary point k = (0, 0.5, 0)", "distance_to_the_next_valence_band_eV": 0.9}, "structure": {"cell": {"a": 6.782, "b": 3.582, "c": 6.216, "beta": 98.38}, "sites": [["Au", "2a", 0, 0, 0], ["Ir", "2f", 0.5, 0.2491, 0.25], ["S", "4g", 0.3253, 0.2342, 0.5539]], "relaxed_in": "r²SCAN", "starting_structure": "a calculated one from the Alexandria database"}, "ground_state": {"method": "r²SCAN", "program": "dft", "energy_above_hull_meV_per_atom": 73, "magnetic_order": "none"}, "notes_on_the_results": {"notes": ["The gap of these bands, 0.68 eV, is well under HSE06's with spin–orbit coupling, 1.27, so a light band's mass is probably too light.", "The remaining notes are on the crystal's structure and ground state.", "The crystal lies 73 meV per atom above another structure of this formula, one from OQMD in space group R-3m.", "At its size, the gap in r²SCAN is typically 20 to 40% too narrow, by our tests, and can be under half the real one."], "on_the_method": {"known_error": "These bands' gap is far from HSE06's, which our tests don't cover, and a light band's mass can then be off by a factor of two or more."}}, "run_times": {"this_property": ["r²SCAN single point with band energies (8 atoms, 150 k-points, bands at 99 k-points): 15 s on 4 vCPUs (Intel Xeon).", "r²SCAN single point with band energies, 4 runs (8 atoms, 150 k-points): from 5 s (bands at 295 k-points) to 11 s (bands at 320 k-points) on 16 vCPUs, summing to 33 s.", "BoltzTraP2, band interpolation and Boltzmann transport (8 atoms, 3 bands, 626 irreducible k-points): 7 s on 4 vCPUs (AMD EPYC).", "Together these used 10 vCPU-minutes."]}}